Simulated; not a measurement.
{"formula": "MgHgS2", "space_group": "P-4m2", "property": "electronic permittivity and Born charges", "method": {"name": "HSE06 perturbation theory, with the ions held, on the structure from r²SCAN", "program": "dft", "known_error": "In our tests of HSE06 on 19 crystals without moments, the electronic permittivity was typically 2% from the measured one, and at worst 35% too low."}, "notes": ["The indices and the reflectance, at normal incidence, hold well below the gap and above the vibrations, and the polarisability is by Clausius and Mossotti's relation. A single permittivity is a mean over directions, and the single index and the reflectance follow from the mean electronic permittivity. The principal indices are listed lowest first, and the birefringence is their spread.", "Tensors have x along a and y in the plane of a and b, and a Born tensor is that of the atom at its site's listed position, with a row for each direction of the field.", "The structure's stability wasn't tested in HSE06.", "The values leave out spin–orbit coupling.", "The remaining notes are on the crystal's structure and ground state.", "The gap in r²SCAN is typically 20 to 30% too narrow, by our tests."], "structure": {"cell": {"a": 4.121, "c": 5.711}, "sites": [["Mg", "1a", 0, 0, 0], ["Hg", "1c", 0.5, 0.5, 0.5], ["S", "2g", 0, 0.5, 0.233]], "relaxed_in": "r²SCAN", "starting_structure": "a calculated one, made by putting other elements into a structure from the Materials Project or the Crystallography Open Database and relaxing it with the learned potential PET-OMat"}, "values": {"electronic_permittivity": 5.29, "refractive_index": 2.3, "principal_refractive_indices": [2.258, 2.321, 2.321], "birefringence": 0.063, "reflectance_below_the_gap": 0.155, "electronic_polarisability_Å3_per_formula_unit": 13.6, "electronic_permittivity_tensor": [[5.38, 0, 0], [0, 5.38, 0], [0, 0, 5.1]], "born_charges_e": [{"site": "Mg", "mean": 1.96, "tensor": [[1.85, 0, 0], [0, 1.85, 0], [0, 0, 2.18]]}, {"site": "Hg", "mean": 2.51, "tensor": [[2.66, 0, 0], [0, 2.66, 0], [0, 0, 2.22]]}, {"site": "S", "mean": -2.24, "tensor": [[-2.55, 0, 0], [0, -1.96, 0], [0, 0, -2.2]]}]}, "ground_state": {"method": "r²SCAN", "program": "dft", "energy_above_hull_meV_per_atom": 37, "magnetic_order": "none"}, "run_times": {"this_property": ["HSE06 single point (4 atoms, 75 k-points): 8 s on 16 vCPUs (AMD EPYC).", "HSE06 DFPT permittivity and Born charges with their ground state (4 atoms, 75 k-points, 800-point k-mesh for the field's response in a reduced basis, 1,152-point k-mesh for the sum of the electric susceptibility, 3×3×3 k-mesh for the exact exchange in that response): 4.7 min on 16 vCPUs (AMD EPYC).", "Together these used 77 vCPU-minutes."]}}